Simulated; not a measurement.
{"formula": "SnV4Te8", "space_group": "F-43m", "property": "plasma frequency and Fermi velocity", "method": {"name": "r²SCAN+rVV10", "program": "The DFT code and BoltzTraP2 26.3.1", "known_error": "In our tests on 28 metals, its plasma frequencies missed the measured ones by 13% in the median and were mostly too high, most of all in the magnets Fe and FeSn, at 1.7 and 2.6 times the measured."}, "notes": ["BoltzTraP2 interpolated the bands from 189 irreducible k-points. The sums over the Fermi surface are at 300 K, without spin–orbit coupling, averaged over magnetic domains. The plasma frequency is Drude's, unscreened. All electrons are taken to have one mean free path λ, which isn't calculated. Correlations that make electrons heavier are left out.", "These are the figures of the magnetic order that is given, and can change much with that order.", "The remaining notes are on the crystal's structure and ground state.", "r²SCAN+rVV10 can give a metal moments that are too large, or that the real one lacks, and can choose the wrong order."], "caution": "The crystal's structure or ground state is in some doubt; see the notes after the results.", "structure": {"cell": {"a": 11.292}, "sites": [["Sn", "4a", 0, 0, 0], ["V", "16e", 0.3917, 0.3917, 0.3917], ["Te", "16e", 0.1418, 0.1418, 0.1418], ["Te", "16e", 0.628, 0.628, 0.628]], "relaxed_in": "r²SCAN+rVV10", "starting_structure": "a calculated one from the Alexandria database"}, "values": {"plasma_frequency_eV": 1.07, "rms_fermi_velocity_1e5_m_per_s": 1.68, "resistivity_times_mean_free_path_1e-16_ohm_m2": 151, "spin_polarisation_of_current_percent": -68}, "ground_state": {"method": "r²SCAN+rVV10", "program": "dft", "energy_above_hull_meV_per_atom": 49, "magnetic_order": "ferromagnetic"}, "notes_on_the_results": {"notes": ["The mean plasma frequency is 0.43 eV for the majority spin and 0.98 eV for the minority spin, which add in squares. In these sums the two spins have 0.41 and 0.02 states per eV and atom, with root-mean-square velocities of 0.69 and 6.70 × 10⁵ m/s. With one relaxation time, the current's spin polarisation is 68%, in favour of the minority spin.", "The remaining notes are on the crystal's structure and ground state.", "A distortion to a lower symmetry strains the crystal by up to 1.0% and shifts atoms by up to 0.08 Å, which is averaged out in the structure that is given."]}, "run_times": {"this_property": ["r²SCAN+rVV10 single point with band energies, 5 runs (13 atoms, 320 k-points, spin-polarised): from 30 s (bands at 32 k-points) to 3.9 min (bands at 320 k-points) on 16 vCPUs, summing to 7.9 min.", "BoltzTraP2, band interpolation and Boltzmann transport, 3 runs (13 atoms, 8 bands): from 6 s (32 irreducible k-points) to 8 s (189 irreducible k-points) on 4 vCPUs (Intel Xeon), summing to 20 s.", "Together these used 2.1 vCPU-hours."]}}